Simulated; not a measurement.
{"formula": "Sr2AlSiP", "space_group": "P2_1/m", "property": "electric field gradients and quadrupole couplings", "method": {"name": "r²SCAN+rVV10", "program": "dft", "known_error": "In our tests on 74 crystals, 83 quadrupole couplings of various elements lay typically 10% from the measured ones, and within 25% four times in five, though small ones can be far off."}, "notes": ["The gradients are for atoms at rest. Vzz is the tensor's principal value of largest size. A coupling is the size of eQVzz/h, for the isotope's tabulated quadrupole moment Q (Stone, IAEA, INDC(NDS)-0833, 2021). A site's number counts its element's sites in the structure's order."], "caution": "The crystal's structure or ground state is in some doubt; see the notes after the results.", "structure": {"cell": {"a": 7.519, "b": 4.224, "c": 9.289, "beta": 107.19}, "sites": [["Sr", "2e", 0.1755, 0.25, 0.401], ["Sr", "2e", 0.2292, 0.25, 0.9617], ["Al", "2e", 0.507, 0.25, 0.7311], ["Si", "2e", 0.6772, 0.25, 0.3025], ["P", "2e", 0.8231, 0.25, 0.8237]], "relaxed_in": "r²SCAN+rVV10", "starting_structure": "a calculated one from the Alexandria database"}, "values": {"sites": {"Sr1": {"Vzz_1e21_V_per_m2": 6.27, "asymmetry": 0.18, "isotope": "87Sr", "quadrupole_coupling_size_MHz": 46.2, "highest_NQR_line_MHz": 7.69}, "Sr2": {"Vzz_1e21_V_per_m2": 2.99, "asymmetry": 0.63, "isotope": "87Sr", "quadrupole_coupling_size_MHz": 22.1, "highest_NQR_line_MHz": 3.55}, "Al": {"Vzz_1e21_V_per_m2": 5.07, "asymmetry": 0.24, "Vzz_axis": "along c", "isotope": "27Al", "quadrupole_coupling_size_MHz": 18.0, "highest_NQR_line_MHz": 5.33}, "Si": {"Vzz_1e21_V_per_m2": 1.37, "asymmetry": 0.28}, "P": {"Vzz_1e21_V_per_m2": -3.68, "asymmetry": 0.41}}}, "ground_state": {"method": "r²SCAN+rVV10", "program": "dft", "energy_above_hull_meV_per_atom": 78, "magnetic_order": "none"}, "notes_on_the_results": {"notes": ["By Löwdin's projections, Al's p orbital along the axis of Vzz holds 0.60 electrons, and the two across it 0.70 each on average. These counts move charge from anions to cations, so they compare only between sites with like neighbours, and to about 0.03 electron. In our tests an imbalance of under 0.2 electron followed the gradient poorly.", "The remaining notes are on the crystal's structure and ground state.", "In r²SCAN+rVV10, a gap as narrow as this crystal's is often half the real one, or less."]}, "run_times": {"this_property": ["r²SCAN+rVV10 single point with electric field gradients (10 atoms, 144 k-points): 7 s on 16 vCPUs (AMD EPYC).", "r²SCAN+rVV10 single point (10 atoms, 144 k-points): 8 s on 16 vCPUs (AMD EPYC).", "Together these used 4.0 vCPU-minutes."]}}